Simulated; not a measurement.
{"formula": "BaPdPtAu3", "space_group": "P-6m2", "property": "orbital make-up of the electronic states", "method": {"name": "r²SCAN, with Löwdin's projections of the states", "program": "our DFT code", "known_error": "In our tests on 61 crystals, our DFT code and VASP agreed within 0.05 eV on a centre and 1 point on a share nine times in ten, but another choice of orbitals often changes a share by 10 to 60% of itself, and typically moves a centre by 0.1 eV, or by 0.3 for an early metal's d and 0.7 for a metal's p."}, "notes": ["Our DFT code projects the states on free atoms' orbitals, made orthogonal by Löwdin's method, and our own script averages over energy, so counts and shares are approximate.", "A shell's centre is the mean energy of the middle 80% of its filled states, over all its element's atoms, and its marks are the means around their 10% and 90% points. Its count includes its share of the bonds, so a formally empty shell has one too.", "Energies are from the Fermi level, and states are counted down to −12 eV, or −17 for Ba 5p. A shell may have gaps between its marks, so its centre is a mean and needn't be a level. Weight in a distant band can pull a mark far out, and the centre too.", "Densities of states are of both spins, and are converged to about 5%, except beside narrow peaks and in dips. Those at the Fermi level are averaged over about 0.1 eV, so beside a steep edge they take in its tail.", "The empty d shell of Ba is projected on for the shares, and not for the counts.", "The d shell of Ba is wide enough to take in part of the neighbours' states, so its weight at the Fermi level can be too high.", "These states are calculated without spin–orbit coupling, which would split Au 5d, Ba 5p and Pt 5d."], "caution": "Some of these results are doubtful; see the notes after them.", "structure": {"cell": {"a": 5.684, "c": 4.485}, "sites": [["Ba", "1a", 0, 0, 0], ["Pd", "1c", "1/3", "2/3", 0], ["Pt", "1e", "2/3", "1/3", 0], ["Au", "3k", 0.4997, 0.5003, 0.5]], "relaxed_in": "r²SCAN", "starting_structure": "a calculated one from the Open Quantum Materials Database"}, "values": {"filled_shells": {"Ba 5p": {"electrons_per_atom": 6.0, "centre_eV": -13.2, "lower_mark_eV": -13.3, "upper_mark_eV": -12.5}, "Pd 4d": {"electrons_per_atom": 9.5, "centre_eV": -2.07, "lower_mark_eV": -4.5, "upper_mark_eV": -1.0}, "Pt 5d": {"electrons_per_atom": 9.3, "centre_eV": -2.21, "lower_mark_eV": -5.0, "upper_mark_eV": -0.8}, "Au 5d": {"electrons_per_atom": 9.7, "centre_eV": -4.34, "lower_mark_eV": -5.8, "upper_mark_eV": -2.1}}, "states_at_the_fermi_level_per_eV_per_atom": 0.27, "mean_states_per_eV_per_atom_in_ranges_from_the_fermi_level": {"−1.5 to 0 eV": 1.02, "−0.3 to 0 eV": 0.29, "0 to 0.3 eV": 0.27, "0 to 1.5 eV": 0.3}, "shares_at_the_fermi_level_percent": {"Pt 5d": 14, "Au 5d": 14, "Ba 5d": 12, "Pd 4d": 10, "the rest": 49}, "states_at_the_fermi_level_per_eV_per_atom_of_its_element": {"Ba 5d": 0.19, "Pd 4d": 0.17, "Pt 5d": 0.23, "Au 5d": 0.076}}, "ground_state": {"method": "r²SCAN", "program": "our DFT code", "energy_above_hull_meV_per_atom": 27, "magnetic_order": "none"}, "notes_on_the_results": {"notes": ["Within 1.5 eV of the Fermi level the density of states, per eV and atom and averaged over about 0.1 eV, is highest (2.86) at the lower end of that range. Within 1.5 eV of the Fermi level it is lowest (0.16) at +0.60 eV.", "The rest of the states lies in shells that aren't named, such as most elements' outer s, or in no orbital, as between the atoms. At the Fermi level it is so large that the named shells are a poor description. Most metals' empty p shells aren't projected on, so their neighbours' counts and shares take in part of that weight."]}, "run_times": {"this_property": ["Our DFT code, r²SCAN single point with density of states, 2 runs (6 atoms, 392 k-points, 2,940-point k-mesh for the density of states): 46 to 49 s each on 4 vCPUs (AMD EPYC).", "Of these, the runs added for the analysis of the shells (methods run: r²SCAN) used 3.1 vCPU-minutes.", "Of these, the runs added for the analysis of the Fermi level (methods run: r²SCAN) used 3.3 vCPU-minutes.", "A calculation may also rest on runs that weren't added for it."]}}